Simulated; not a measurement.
{"formula": "ScZr3C2S2", "space_group": "P3m1", "property": "relaxed structure and formation energy", "method": {"name": "r²SCAN", "program": "dft", "known_error": "On compounds other than oxides and halides in our tests, it missed measured formation enthalpies by 0.06 eV per atom and volumes by 1.6% on average. Its competing phases and elements may have used any of our builds. Put on one zero, their energies agreed within 0.13 meV per atom in nine of ten, but about one magnetic run in fifty ended in another state."}, "notes": ["A learned potential took the relaxation's first steps, and DFT finished it. No distortion of lower symmetry was looked for, except any that an order of spins or orbitals brings, so the crystal may be unstable against one.", "The hull is built from a list of measured and predicted phases of these elements, in the same method. Most of those were relaxed by a learned potential and then loosely by DFT, which in a few left the potential's cell as it was.", "In our tests the cohesive energies of 22 transition metals missed by 0.4 eV per atom on average, and a compound carries its elements' errors in proportion.", "The states at the Fermi level are averaged over about 0.1 eV.", "A label such as Zr1 counts that element's sites, in the structure's order.", "Our list of phases has no other structure of this formula, so none was compared."], "values": {"formation_energy_eV_per_atom": -1.545, "energy_above_hull_meV_per_atom": 21, "cohesive_energy_eV_per_atom": 6.82, "band_gap_eV": 0.0, "states_at_fermi_level_per_eV_per_atom": 0.38, "unenhanced_sommerfeld_coefficient_mJ_per_K2_per_mol_of_atoms": 0.9, "density_g_per_cm3": 5.46, "volume_Å3_per_atom": 15.46, "magnetic_order": "none", "dimensions_of_bonding": 3, "is_polar": true, "nearest_neighbours_Å": {"Zr–C": 2.32, "Sc–C": 2.34, "Sc–S": 2.67, "Zr–S": 2.68}, "neighbours": {"Sc": "3 C at 2.34 Å, 3 S at 2.67 Å, 4 Zr (3 at 3.15 and 1 at 3.59 Å) and 6 Sc at 3.43 Å [ScC₃S₃ octahedron, angles 80 to 94°]", "Zr1": "3 C at 2.33 Å, 3 S at 2.68 Å, 9 Zr (3 at 3.15 and 6 at 3.43 Å) and 1 Sc at 3.59 Å [ZrC₃S₃ octahedron, angles 80 to 95°]", "Zr2": "3 C at 2.33 Å, 3 S at 2.70 Å and 10 Zr (3 at 3.15, 6 at 3.43 and 1 at 3.66 Å) [ZrC₃S₃ octahedron, angles 79 to 95°]", "Zr3": "3 C at 2.32 Å, 3 S at 2.70 Å, 3 Sc at 3.15 Å and 7 Zr (6 at 3.43 and 1 at 3.66 Å) [ZrC₃S₃ octahedron, angles 79 to 95°]", "C1": "6 Zr at 2.33 Å", "C2": "3 Zr at 2.32 Å and 3 Sc at 2.34 Å", "S1": "6 Zr at 2.70 Å", "S2": "3 Sc at 2.67 Å and 3 Zr at 2.68 Å"}, "lowest_mixture_of_other_formulas": [{"formula": "Zr3C2S", "space_group": "P6_3/mmc", "share_of_atoms": 0.5, "formation_energy_eV_per_atom": -1.376, "structure_is_from": "OQMD"}, {"formula": "Sc6CS5", "space_group": "C2/m", "share_of_atoms": 0.25, "formation_energy_eV_per_atom": -1.96, "structure_is_from": "Alexandria"}, {"formula": "Zr2CS", "space_group": "P6_3/mmc", "share_of_atoms": 0.25, "formation_energy_eV_per_atom": -1.552, "structure_is_from": "the Materials Project"}], "energy_above_that_mixture_meV_per_atom": 21}, "structure": {"cell": {"a": 3.429, "c": 12.149}, "sites": [["Sc", "1a", 0, 0, 0], ["Zr", "1a", 0, 0, 0.2955], ["Zr", "1b", "1/3", "2/3", 0.4972], ["Zr", "1b", "1/3", "2/3", 0.7986], ["C", "1c", "2/3", "1/3", 0.3965], ["C", "1c", "2/3", "1/3", 0.8975], ["S", "1a", 0, 0, 0.6479], ["S", "1b", "1/3", "2/3", 0.1474]], "relaxed_in": "r²SCAN", "before_relaxation": {"source": "a calculated one from the Open Quantum Materials Database", "space_group": "P3m1", "cell": {"a": 3.429, "c": 12.183}, "sites": [["Sc", "1a", 0, 0, 0], ["Zr", "1a", 0, 0, 0.2955], ["Zr", "1b", "1/3", "2/3", 0.498], ["Zr", "1b", "1/3", "2/3", 0.798], ["C", "1c", "2/3", "1/3", 0.3972], ["C", "1c", "2/3", "1/3", 0.8978], ["S", "1a", 0, 0, 0.6483], ["S", "1b", "1/3", "2/3", 0.1473]]}}, "notes_on_the_results": {"notes": ["Through its 3 C and 3 S, Sc shares a face with 1 Zr, edges with 6 Sc and 3 Zr, and corners with 9 Zr. Through its 3 C and 3 S, Zr1 shares a face with 1 Sc, edges with 9 Zr, and corners with 6 Sc and 3 Zr (Zr–C–Zr 180°). Through its 3 C and 3 S, Zr2 shares a face with 1 Zr, edges with 9 Zr, and corners with 9 Zr (Zr–C/S–Zr 137 to 180°). Through its 3 C and 3 S, Zr3 shares a face with 1 Zr, edges with 3 Sc and 6 Zr, and corners with 3 Sc and 6 Zr (Zr–S–Zr 137°).", "The formation energy is relative to hcp Sc (ferromagnetic in r²SCAN, unlike the real metal; the moments lower that metal by about 40 meV per Sc atom), ω-Zr (lower in r²SCAN than its usual form), graphite and orthorhombic S₈.", "No lower state came from starting with parallel or opposed spins."]}, "run_times": {"relaxation_and_ground_state": ["The learned potential PET-MAD, first guess at the structure, which DFT may not use (8 atoms): 16 s on 4 vCPUs (Intel Xeon).", "r²SCAN single point, 8 runs (8 atoms): from 8 s (300 k-points, light settings) to 19 s (784 k-points) on 4 vCPUs, summing to 1.7 min.", "r²SCAN single point, 3 runs (16 atoms, 200 k-points, spin-polarised, light settings): 9 to 14 s each on 16 vCPUs (AMD EPYC), summing to 37 s.", "r²SCAN relaxation (8 atoms, 363 k-points, 5 steps): 8 s on 16 vCPUs (AMD EPYC).", "r²SCAN single point with band energies (8 atoms, 450 k-points, bands at 182 k-points): 8 s on 16 vCPUs (AMD EPYC).", "Together these used 22 vCPU-minutes."]}}